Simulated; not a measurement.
{"formula": "Ca2Au4Al5", "space_group": "Fmmm", "property": "plasma frequency and Fermi velocity", "method": {"name": "r²SCAN", "program": "The DFT code and BoltzTraP2 26.3.1", "known_error": "In our tests on 28 metals, its plasma frequencies missed the measured ones by 13% in the median and were mostly too high, most of all in the magnets Fe and FeSn, at 1.7 and 2.6 times the measured."}, "notes": ["BoltzTraP2 interpolated the bands from 1163 irreducible k-points. The sums over the Fermi surface are at 300 K, without spin–orbit coupling. The plasma frequency is Drude's, unscreened. All electrons are taken to have one mean free path λ, which isn't calculated. Correlations that make electrons heavier are left out."], "structure": {"cell": {"a": 5.487, "b": 9.595, "c": 16.627}, "sites": [["Ca", "8i", 0, 0, 0.3757], ["Au", "16m", 0, 0.1596, 0.131], ["Al", "4a", 0, 0, 0], ["Al", "8e", 0.25, 0.25, 0], ["Al", "8f", 0.25, 0.25, 0.25]], "relaxed_in": "r²SCAN", "starting_structure": "a calculated one from the Alexandria database"}, "values": {"plasma_frequency_eV": 4.04, "rms_fermi_velocity_1e5_m_per_s": 6.93, "resistivity_times_mean_free_path_1e-16_ohm_m2": 22.2, "lowest_plasma_frequency_eV": 3.14, "highest_plasma_frequency_eV": 4.57, "resistivity_times_mean_free_path_along_best_axis_1e-16_ohm_m2": 17.7, "resistivity_times_mean_free_path_along_worst_axis_1e-16_ohm_m2": 32.4}, "ground_state": {"method": "r²SCAN", "program": "dft", "energy_above_hull_meV_per_atom": 79, "magnetic_order": "none"}, "notes_on_the_results": {"notes": ["The plasma frequency is 4.57 eV along b, 4.26 along a and 3.14 along c, with a root mean square of 4.04. On their own k-mesh, these sums have 0.26 states per eV and atom at the Fermi level.", "The resistivity times λ is 17.7 × 10⁻¹⁶ Ω m² along b, 21.0 along a and 32.4 along c, with a harmonic mean of 22.2."]}, "run_times": {"this_property": ["r²SCAN single point with band energies, 7 runs (11 atoms, 192 k-points): from 9 s (bands at 70 k-points) to 52 s (bands at 1,163 k-points) on 16 vCPUs, summing to 2.6 min.", "BoltzTraP2, band interpolation and Boltzmann transport, 4 runs (11 atoms, 5 bands): from 6 s (70 irreducible k-points) to 11 s (1,163 irreducible k-points) on 4 vCPUs (AMD EPYC), summing to 31 s.", "Together these used 44 vCPU-minutes."]}}